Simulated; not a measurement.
{"compound": "Cr(C14H16)(CO)3", "formula": "C17H16CrO3", "g_per_mol": 320.3, "ligands_with_charges_guessed_from_their_bond_lengths": {"C14H16": "C=C(C)CC1=C(C)Cc2ccccc21, bound by 6 C", "CO": "[C-]#[O+], bound by 1 C"}, "crystal": "The start is a measured structure (at 173 K, Christophe Werlé et al., 2013, doi:10.1021/ja312003q; COD 4119304). As it's used here, it's in P2_1/c and is made of molecules, with 4 C17H16CrO3 in a primitive cell.", "method": "Plane-wave PAW DFT in VASP 6.6.1, at 520 eV, without spin–orbit coupling. rev-vdW-DF2 relaxed the crystal, with its cell and in its starting symmetry unless a mode at Γ proved clearly unstable, and the free molecule. r²SCAN-D4, r²SCAN+rVV10 and, in all but the dearest crystals, PBE0-D4 are single points on those structures. The compound is taken to stay this crystal and to evaporate whole: melting, other crystal forms, the loss of a ligand and decomposition weren't calculated, so a value doesn't show that it can be sublimed. Each molecule is in a cube that keeps it over 9 Å from its images, with a dipole correction. The crystal's k-mesh is 2×2×2 for its energies, in a primitive cell of 8.4×13.2×13.6 Å, and repeats over at least 10.5 Å for its relaxation. PBE0's exact exchange is cut off at 7 Å in both phases. No larger or smaller molecule was tried in the vapour. Its vibrations weren't calculated, so it has no vapour pressure, and the crystal's stability is untested.", "known_errors": ["In a check against measurements, rev-vdW-DF2 met our marks for enthalpies and temperatures, but missed our mark for changes between like compounds. They're mostly halides, carbonyls, cyclopentadienyls and β-diketonates, with no amide or alkoxide. Some vibrations, single points and gases' shapes were redone after its first scores.", "On 69 measured crystals the enthalpy's mean error was 13% in rev-vdW-DF2, 13% in r²SCAN-D4, 19% in r²SCAN+rVV10 and 11% in PBE0-D4, with biases of +8%, +3%, +17% and +3%. Part of that is the measurements', as two of one compound differ by 13% on average, in the 39 that have several. In rev-vdW-DF2 the change between 92 like pairs was off by 14 kJ/mol (81% of its mean size), with the right sign in 40 of the 53 changes of 10 kJ/mol or more.", "On 29, the kelvins at which a measured pressure is reached were off by 8%, 12%, 8% and 12%, in that order of methods, and the pressures by a mean 1.0, 1.6, 1.0 and 1.7 powers of ten. For the 16 metal-organics, hypothetical packings included, log10 of the calculated pressure over the measured one averaged +1.2, +1.9, +0.1 and +2.4, and 9 M(acac)3's entropies of sublimation were 12 to 20% too high, which r²SCAN+rVV10's high enthalpies offset.", "Hypothetical packings were off by 24% in 25 enthalpies and 15% in 6 temperatures, in rev-vdW-DF2. The worst temperature, ZrBr4's, was off by -44%.", "A second DFT program, our DFT code, repeated 44 early crystals' static energies on the same structures. It differed by a mean 1.5% in r²SCAN+rVV10, but was always lower in rev-vdW-DF2: by 4 to 7% for compounds with carbon, and by up to 18% for halides.", "In small crystals, 680 eV (six tested) or finer grids (five) moved the static energies by 0.6% at most. Another 3 Å on the least vacuum and the mesh's least repeat (eleven) moved them by up to 0.3%, or 2% in SbI3. A larger cell for the vibrations moved six crystals' entropies by up to 1.6%, and their lowest optical modes by up to 7%, but in 39 whose first cell had forces of over 0.04 eV/Å it moved the entropy by up to 6%, and in 17 of those a low mode by 10 to 58%. ", "For a random 30 early molecules of over 35 atoms, a longer search of the gas's shapes, from another seed, gained at most 0.6 kJ/mol (0.3% of the static energy). "], "spin": {"net_unpaired_electrons": "0", "about": "No other spin of the crystal's own molecule was calculated."}, "sublimation": [{"change": "Cr(C14H16)(CO)3, crystal → Cr(C14H16)(CO)3, gas", "static_energy_kJ_per_mol": {"rev-vdW-DF2": 131.4, "r²SCAN-D4": 124.0, "r²SCAN+rVV10": 137.7, "PBE0-D4": 120.6, "range": "17.1 kJ/mol, 13% of their mean size"}, "enthalpy_at_298_K_kJ_per_mol_guessed_as_2RT_less": {"rev-vdW-DF2": 126.4, "r²SCAN-D4": 119.1, "r²SCAN+rVV10": 132.7, "PBE0-D4": 115.6, "range": "17.1 kJ/mol, 14% of their mean size"}}], "parts_of_the_first_static_energy_kJ_per_mol": {"parting_the_rigid_molecules_in_rev-vdW-DF2": 138.5, "their_relaxing_in_the_gas_in_rev-vdW-DF2": -7.1, "the_D4_term_of_r²SCAN-D4": 68.4, "the_D4_term_of_PBE0-D4": 110.1}, "in_rev-vdW-DF2": {"mean_bonds_Å": {"measured": {"Cr–C": 2.098}, "relaxed_crystal": {"Cr–C": 2.099}, "gas": {"Cr–C": 2.09}}, "crystal": {"density_g_per_cm3": 1.447, "short_contacts_between_molecules_Å": {"O···H": 2.32, "C···H": 2.81, "C···C": 3.42}, "space_group": "P2_1/c", "hall_symbol": "-P 2ybc", "cell_Å_and_degrees": [8.432, 13.621, 13.879, 90.0, 112.743, 90.0], "fractional_sites": "Cr 0.7927 0.0926 0.1502; O 0.4674 0.2086 0.0617; O 0.9000 0.2374 0.3257; O 0.6211 0.9655 0.2576; C 0.5955 0.1623 0.0957; C 0.8583 0.1784 0.2580; C 0.6901 0.0159 0.2168; C 0.1961 0.9006 0.4431; C 0.2454 0.9900 0.4252; C 0.2828 0.1709 0.2492; C 0.2355 0.0779 0.2627; C 0.2292 0.0796 0.4836; C 0.4410 0.2250 0.3153; C 0.3289 0.0054 0.3471; C 0.1492 0.2186 0.1539; C 0.8226 0.9644 0.0601; C 0.7710 0.0462 0.9928; C 0.9723 0.9689 0.1543; C 0.8676 0.1352 0.0183; C 0.0716 0.0552 0.1774; C 0.0162 0.1392 0.1103; H 0.1396 0.8893 0.5013; H 0.2130 0.8357 0.4015; H 0.1547 0.1375 0.4296; H 0.1678 0.0625 0.5385; H 0.3571 0.1115 0.5283; H 0.4080 0.2870 0.3554; H 0.5048 0.2573 0.2668; H 0.5330 0.1779 0.3755; H 0.4618 0.0315 0.3896; H 0.3385 0.9342 0.3115; H 0.0966 0.2866 0.1737; H 0.2048 0.2407 0.0969; H 0.7451 0.8977 0.0408; H 0.6540 0.0422 0.9220; H 0.0096 0.9057 0.2065; H 0.8258 0.1987 0.9667"}, "gas": {"Cr(C14H16)(CO)3": {"search": "The learned potential OrbMol-v2 relaxed 40 shaken starts, with any groups turned, and no other isomer tried. DFT relaxed the shape that it has in the crystal's start, and the potential's lowest. The first ended lower, by 0.4 kJ/mol. One ring was then turned halfway to its next atom and it was relaxed again, which gained under 0.3 kJ/mol, if anything.", "ligand_atoms_at_bonding_distance": "Cr has 9 C", "dipole_D": 6.32, "structure_Å": "Cr -0.734 0.238 0.983; O -1.513 0.928 3.797; O 2.092 1.040 1.563; O -0.061 -2.538 1.905; C -1.200 0.656 2.701; C 0.980 0.713 1.367; C -0.329 -1.455 1.551; C 0.800 -3.474 -1.586; C 1.466 -2.315 -1.663; C 1.379 1.242 -2.116; C 0.716 0.056 -2.067; C 2.624 -1.983 -0.768; C 2.672 1.555 -2.786; C 1.095 -1.258 -2.688; C 0.642 2.307 -1.331; C -2.604 -0.237 -0.101; C -2.648 1.101 0.351; C -1.502 -0.694 -0.878; C -1.626 2.029 0.000; C -0.498 0.223 -1.260; C -0.553 1.573 -0.785; H 1.064 -4.234 -0.848; H -0.031 -3.701 -2.258; H 2.450 -1.042 -0.222; H 2.808 -2.779 -0.034; H 3.544 -1.836 -1.362; H 3.434 1.847 -2.042; H 2.565 2.409 -3.476; H 3.067 0.703 -3.355; H 1.950 -1.103 -3.371; H 0.258 -1.629 -3.306; H 1.273 2.747 -0.539; H 0.329 3.144 -1.984; H -3.377 -0.940 0.210; H -3.462 1.421 1.002; H -1.429 -1.744 -1.160; H -1.656 3.052 0.378"}}}, "run_times": ["r²SCAN single point on a molecule, to choose its spin, in VASP (37 atoms): 89 s on 16 vCPUs (Intel Xeon).", "rev-vdW-DF2 relaxation of a crystal and its cell in VASP (148 atoms): 3,304 s on 16 vCPUs (AMD EPYC).", "single points on a crystal, up to r²SCAN+rVV10, in VASP (148 atoms): 979 s on 16 vCPUs (Intel Xeon).", "single points on a crystal, up to PBE0, in VASP (148 atoms): 10,135 s on 32 vCPUs (Intel Xeon).", "rev-vdW-DF2 single point on a molecule in its crystal's shape, in VASP (37 atoms): 139 s on 16 vCPUs (Intel Xeon).", "a search of a molecule's shapes, with the learned potential OrbMol-v2 (37 atoms): 260 s on 8 vCPUs (AMD EPYC).", "rev-vdW-DF2 relaxation of a molecule in VASP, 3 runs (37 atoms): 2,331 to 2,851 s each on 16 vCPUs (AMD EPYC, Intel Xeon).", "single points on a molecule, up to r²SCAN+rVV10, in VASP (37 atoms): 1,064 s on 16 vCPUs (Intel Xeon).", "single points on a molecule, up to PBE0, in VASP (37 atoms): 734 s on 16 vCPUs (AMD EPYC)."]}